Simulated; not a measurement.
{"formula": "Ca2(BO3)Cl", "space_group": "P2_1/c", "property": "Seebeck coefficient against doping and temperature", "of": {"carriers": "holes"}, "method": {"name": "Boltzmann equation at a constant relaxation time, on r²SCAN's bands with spin–orbit coupling", "program": "The DFT code and BoltzTraP2 26.3.1", "known_error": "In our only tests with gaps over 1 eV in r²SCAN, on three oxides and TiCoSb, whose gaps reach 2.2 eV, it fell short of all 14 measured coefficients, typically by a third. Our checks add no k-points between the lines that a note describes, so a value can occasionally be off by several times what they show, above all where many bands cross near an edge, as in a supercell."}, "notes": ["Each mass is that of one parabolic band with as many holes and the same conductivity or Seebeck coefficient.", "The values without an axis are for grains of all orientations side by side. In so low a symmetry the axes are the conductivity's principal ones, which are found anew at each doping and temperature.", "While one sign of carrier conducts, the coefficient depends on how the relaxation time changes with energy, and not on its length. The second set of values has scattering in proportion to the density of states, which in doped crystals missed measurements by more, nearly always falling short, and sometimes had the wrong sign.", "Doping only moves the Fermi level in the static crystal's bands, which is crude at 10²¹ per cm³. Phonon drag and polarons are left out, and whether the crystal can be so doped or so heated isn't calculated.", "The remaining notes are on the crystal's structure and ground state.", "The gap in r²SCAN is typically 20 to 30% too narrow, by our tests."], "caution": "Some of these results are doubtful; see the notes after them.", "structure": {"cell": {"a": 3.937, "b": 8.69, "c": 12.383, "beta": 100.43}, "sites": [["Ca", "4e", 0.1703, 0.1205, 0.1169], ["Ca", "4e", 0.2049, 0.6179, 0.1389], ["B", "4e", 0.2095, 0.1337, 0.8442], ["O", "4e", 0.0166, 0.1403, 0.9273], ["O", "4e", 0.2761, 0.2299, 0.2954], ["O", "4e", 0.3013, 0.5098, 0.3117], ["Cl", "4e", 0.3033, 0.6267, 0.9119]], "relaxed_in": "r²SCAN", "starting_structure": "a measured one from the Crystallography Open Database"}, "values": {"net_doping_per_cm3": [1e+18, 1e+19, 1e+20, 1e+21], "seebeck_coefficient_microvolt_per_K": {"300 K": [715, 517, 320, 136], "600 K": [777, 578, 380, 182], "900 K": [801, 603, 404, 204]}, "seebeck_coefficient_with_scattering_by_density_of_states_microvolt_per_K": {"300 K": [667, 468, 272, 94], "600 K": [747, 549, 351, 160], "900 K": [788, 590, 392, 197]}, "seebeck_coefficient_by_axis_microvolt_per_K": {"best conducting": {"300 K": [721, 523, 326, 140], "600 K": [777, 579, 380, 180], "900 K": [796, 598, 399, 197]}, "second": {"300 K": [717, 519, 323, 142], "600 K": [791, 592, 394, 198], "900 K": [821, 623, 424, 226]}, "third": {"300 K": [695, 497, 299, 114], "600 K": [756, 557, 359, 162], "900 K": [786, 588, 389, 190]}}, "conductivity_over_relaxation_time_1e18_per_ohm_m_s": {"300 K": [0.0051, 0.051, 0.51, 4.7], "600 K": [0.004, 0.04, 0.4, 3.7], "900 K": [0.0032, 0.032, 0.31, 2.9]}, "conductivity_over_relaxation_time_by_axis_1e18_per_ohm_m_s": {"best conducting": {"300 K": [0.0092, 0.092, 0.92, 8.8], "600 K": [0.0074, 0.074, 0.74, 6.9], "900 K": [0.0058, 0.058, 0.58, 5.3]}, "second": {"300 K": [0.0032, 0.032, 0.32, 3.1], "600 K": [0.0027, 0.027, 0.27, 2.6], "900 K": [0.0023, 0.023, 0.23, 2.2]}, "third": {"300 K": [0.0029, 0.029, 0.28, 2.3], "600 K": [0.0019, 0.019, 0.19, 1.6], "900 K": [0.0014, 0.014, 0.14, 1.2]}}, "fermi_level_below_the_valence_band_top_eV": {"300 K": [-0.15, -0.09, -0.03, 0.05], "600 K": [-0.36, -0.24, -0.12, 0.01], "900 K": [-0.59, -0.41, -0.23, -0.04]}, "conductivity_mass_in_electron_masses": {"300 K": [5.5, 5.5, 5.6, 5.9], "600 K": [7.0, 7.0, 7.1, 7.7], "900 K": [8.9, 8.9, 9.0, 9.7]}, "seebeck_mass_in_electron_masses": {"300 K": [5.6, 5.6, 5.6, 5.3], "600 K": [4.5, 4.5, 4.5, 4.1], "900 K": [3.6, 3.6, 3.6, 3.3]}, "highest_power_factor_over_relaxation_time_1e10_W_per_m_K2_s": {"300 K": 9.0, "600 K": 12, "900 K": 12}, "doping_at_that_power_factor_per_cm3": {"300 K": 7e+20, "600 K": 9e+20, "900 K": 1e+21}, "seebeck_coefficient_at_that_power_factor_microvolt_per_K": {"300 K": 159, "600 K": 189, "900 K": 204}, "gap_of_these_bands_eV": 5.33}, "ground_state": {"method": "r²SCAN", "program": "dft", "energy_above_hull_meV_per_atom": 0, "magnetic_order": "none"}, "notes_on_the_results": {"notes": ["The holes are so heavy that they may hop rather than move in bands, which the calculation assumes.", "The bands have a gap of 5.33 eV, against a gap of 5.33 eV without spin–orbit coupling.", "The sums count the calculated bands' states within 1.2 eV of the band edges, with BoltzTraP2's limit on the Fermi function's argument (fd._FD_XMAX) set to 60. For the second set, our script finds the mean squared velocity at each energy in bins of 0.005 meV, on up to eight randomly shifted k-meshes.", "BoltzTraP2 interpolated the bands from 430 k-points that symmetry leaves distinct, and misses further points near the edges by about 1 meV. The crystal's lattice planes lie up to 12.2 Å apart, so each k-point near a band edge was put on a line of 12 across the zone, at right angles to those planes. As a check, the sums were repeated with lines of half as many, and with a Fourier series that is smoother from one line to the next, each time with other random shifts. That changes the given tables of Seebeck coefficients and conductivities by 4% or less, with a coefficient's size taken as at least 86 μV/K and at most 500.", "The highest power factor is sought among the dopings of 10¹⁷ to 10²¹ per cm³ that give the coefficient the carriers' own sign, and leave the Fermi level within 0.5 eV of the gap. At 900 K it is still rising at one of those limits."]}, "run_times": {"this_property": ["r²SCAN+SOC single point with band energies, 3 runs (28 atoms, 24 k-points): from 36 s (bands at 12 k-points) to 4.7 min (bands at 134 k-points) on 16 vCPUs (Intel Xeon), summing to 6.8 min.", "r²SCAN+SOC single point with band energies, 2 runs (28 atoms, 24 k-points, bands at 145 k-points): 2.8 to 4.6 min each on 16 vCPUs (Intel Xeon).", "BoltzTraP2, band interpolation and Boltzmann transport, 3 runs (28 atoms, 21 bands): from 16 s to 31 s (both of those: 430 irreducible k-points) on 4 vCPUs (AMD EPYC), summing to 66 s.", "Together these used 3.8 vCPU-hours."]}}